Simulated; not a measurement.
{"formula": "Bi17W3O33", "space_group": "P1", "property": "electric field gradients and quadrupole couplings", "method": {"name": "r²SCAN+U (U = 3 eV on W)", "program": "dft", "known_error": "In our tests on 74 crystals, none a known magnet or with a U, 83 quadrupole couplings lay typically 10% from the measured ones, but small ones can be far off, and in four salts with nearly degenerate d orbitals Fe's Mössbauer splittings were mostly 1.6 to 3 times too large."}, "notes": ["The gradients are for atoms at rest. Vzz is the tensor's principal value of largest size. A coupling is the size of eQVzz/h, for the isotope's tabulated quadrupole moment Q (Stone, IAEA, INDC(NDS)-0833, 2021, and for Bi arXiv:2503.19488). A site's number counts its element's sites in the structure's order. The gradients are calculated with harder PAW data than usual, which can change the gradients at elements other than Bi by about a tenth.", "Spin–orbit coupling is left out, which can move the gradients at and beside Bi and W. In our tests it moved some heavy elements' by next to nothing, and Bi's in Bi₂Se₃ by over half.", "The gradients are those of the magnetic state, whose order, uneven filling of the orbitals or slight distortion can give a site a gradient or an asymmetry that the structure's symmetry forbids. Where it makes a site's atoms differ, the largest is given. An NQR line leaves out the hyperfine field of that order, which would split it.", "The remaining notes are on the crystal's structure and ground state.", "The gap in r²SCAN+U may be too narrow, but a U on Mo or W can also open a gap in a crystal that is really a metal.", "The magnetic orders were compared without spin–orbit coupling, which is strong on W, and can change which is lowest.", "r²SCAN+U can choose the wrong magnetic order, or give one to a crystal that really has none.", "A U can give moments to a compound with one d electron that really has none, as it does the metal SrVO₃, and VO₂, whose ions really pair."], "caution": "Some of these results are doubtful; see the notes after them.", "values": {"sites": {"Bi1": {"Vzz_1e21_V_per_m2": 29.2, "asymmetry": 0.96, "Vzz_axis": "at 79° to its shortest bond (to O)", "isotope": "209Bi", "quadrupole_coupling_size_MHz": 298, "highest_NQR_line_MHz": 45.7}, "Bi2": {"Vzz_1e21_V_per_m2": -39.6, "asymmetry": 0.22, "Vzz_axis": "at 41° to its shortest bond (to O)", "isotope": "209Bi", "quadrupole_coupling_size_MHz": 404, "highest_NQR_line_MHz": 67.0}, "Bi3": {"Vzz_1e21_V_per_m2": -163, "asymmetry": 0.32, "Vzz_axis": "at 84° to its shortest bond (to O)", "isotope": "209Bi", "quadrupole_coupling_size_MHz": 1665, "highest_NQR_line_MHz": 275}, "Bi4": {"Vzz_1e21_V_per_m2": -41.1, "asymmetry": 0.22, "Vzz_axis": "at 38° to its shortest bond (to O)", "isotope": "209Bi", "quadrupole_coupling_size_MHz": 419, "highest_NQR_line_MHz": 69.6}, "Bi5": {"Vzz_1e21_V_per_m2": -58.3, "asymmetry": 0.77, "Vzz_axis": "at 36° to its shortest bond (to O)", "isotope": "209Bi", "quadrupole_coupling_size_MHz": 595, "highest_NQR_line_MHz": 94.3}, "Bi6": {"Vzz_1e21_V_per_m2": -44.8, "asymmetry": 0.14, "Vzz_axis": "at 31° to its shortest bond (to O)", "isotope": "209Bi", "quadrupole_coupling_size_MHz": 457, "highest_NQR_line_MHz": 76.0}, "Bi7": {"Vzz_1e21_V_per_m2": -37.9, "asymmetry": 0.3, "Vzz_axis": "at 16° to its shortest bond (to O)", "isotope": "209Bi", "quadrupole_coupling_size_MHz": 387, "highest_NQR_line_MHz": 64.0}, "Bi8": {"Vzz_1e21_V_per_m2": -63.2, "asymmetry": 0.49, "Vzz_axis": "at 54° to its shortest bond (to O)", "isotope": "209Bi", "quadrupole_coupling_size_MHz": 644, "highest_NQR_line_MHz": 105}, "Bi9": {"Vzz_1e21_V_per_m2": -19.5, "asymmetry": 0.62, "Vzz_axis": "at 21° to its shortest bond (to O)", "isotope": "209Bi", "quadrupole_coupling_size_MHz": 199, "highest_NQR_line_MHz": 32.1}, "Bi10": {"Vzz_1e21_V_per_m2": -36.3, "asymmetry": 0.81, "Vzz_axis": "at 36° to its shortest bond (to O)", "isotope": "209Bi", "quadrupole_coupling_size_MHz": 370, "highest_NQR_line_MHz": 58.3}, "Bi11": {"Vzz_1e21_V_per_m2": -45.7, "asymmetry": 0.63, "Vzz_axis": "at 53° to its shortest bond (to O)", "isotope": "209Bi", "quadrupole_coupling_size_MHz": 467, "highest_NQR_line_MHz": 75.2}, "Bi12": {"Vzz_1e21_V_per_m2": 12.7, "asymmetry": 0.71, "Vzz_axis": "at 81° to its shortest bond (to O)", "isotope": "209Bi", "quadrupole_coupling_size_MHz": 129, "highest_NQR_line_MHz": 20.7}, "Bi13": {"Vzz_1e21_V_per_m2": -27.6, "asymmetry": 0.89, "Vzz_axis": "at 42° to its shortest bond (to O)", "isotope": "209Bi", "quadrupole_coupling_size_MHz": 282, "highest_NQR_line_MHz": 43.8}, "Bi14": {"Vzz_1e21_V_per_m2": -44.4, "asymmetry": 0.2, "Vzz_axis": "at 26° to its shortest bond (to O)", "isotope": "209Bi", "quadrupole_coupling_size_MHz": 454, "highest_NQR_line_MHz": 75.3}, "Bi15": {"Vzz_1e21_V_per_m2": -51.6, "asymmetry": 0.69, "Vzz_axis": "at 20° to its shortest bond (to O)", "isotope": "209Bi", "quadrupole_coupling_size_MHz": 527, "highest_NQR_line_MHz": 84.3}, "Bi16": {"Vzz_1e21_V_per_m2": -16.6, "asymmetry": 0.06, "Vzz_axis": "at 32° to its shortest bond (to O)", "isotope": "209Bi", "quadrupole_coupling_size_MHz": 169, "highest_NQR_line_MHz": 28.2}, "Bi17": {"Vzz_1e21_V_per_m2": -52.9, "asymmetry": 0.16, "Vzz_axis": "at 40° to its shortest bond (to O)", "isotope": "209Bi", "quadrupole_coupling_size_MHz": 539, "highest_NQR_line_MHz": 89.7}, "W1": {"Vzz_1e21_V_per_m2": 25.6, "asymmetry": 0.34}, "W2": {"Vzz_1e21_V_per_m2": 7.91, "asymmetry": 0.57}, "W3": {"Vzz_1e21_V_per_m2": -13.5, "asymmetry": 0.78}, "O1": {"Vzz_1e21_V_per_m2": 3.3, "asymmetry": 0.57, "isotope": "17O", "quadrupole_coupling_size_MHz": 2.04, "highest_NQR_line_MHz": 0.58}, "O2": {"Vzz_1e21_V_per_m2": 2.3, "asymmetry": 0.59, "isotope": "17O", "quadrupole_coupling_size_MHz": 1.42, "highest_NQR_line_MHz": 0.403}, "O3": {"Vzz_1e21_V_per_m2": 2.94, "asymmetry": 0.11, "isotope": "17O", "quadrupole_coupling_size_MHz": 1.82, "highest_NQR_line_MHz": 0.545}, "O4": {"Vzz_1e21_V_per_m2": 2.66, "asymmetry": 0.82, "isotope": "17O", "quadrupole_coupling_size_MHz": 1.64, "highest_NQR_line_MHz": 0.447}, "O5": {"Vzz_1e21_V_per_m2": -6.03, "asymmetry": 0.54, "isotope": "17O", "quadrupole_coupling_size_MHz": 3.73, "highest_NQR_line_MHz": 1.07}, "O6": {"Vzz_1e21_V_per_m2": -2.18, "asymmetry": 0.56, "isotope": "17O", "quadrupole_coupling_size_MHz": 1.35, "highest_NQR_line_MHz": 0.384}, "O7": {"Vzz_1e21_V_per_m2": 0.76, "asymmetry": 0.24, "isotope": "17O", "quadrupole_coupling_size_MHz": 0.471, "highest_NQR_line_MHz": 0.14}, "O8": {"Vzz_1e21_V_per_m2": 7.41, "asymmetry": 0.81, "isotope": "17O", "quadrupole_coupling_size_MHz": 4.58, "highest_NQR_line_MHz": 1.25}, "O9": {"Vzz_1e21_V_per_m2": -1.03, "asymmetry": 0.2, "isotope": "17O", "quadrupole_coupling_size_MHz": 0.639, "highest_NQR_line_MHz": 0.19}, "O10": {"Vzz_1e21_V_per_m2": 6.04, "asymmetry": 0.22, "isotope": "17O", "quadrupole_coupling_size_MHz": 3.74, "highest_NQR_line_MHz": 1.11}, "O11": {"Vzz_1e21_V_per_m2": -5.85, "asymmetry": 0.62, "isotope": "17O", "quadrupole_coupling_size_MHz": 3.62, "highest_NQR_line_MHz": 1.02}, "O12": {"Vzz_1e21_V_per_m2": 7.06, "asymmetry": 0.88, "isotope": "17O", "quadrupole_coupling_size_MHz": 4.37, "highest_NQR_line_MHz": 1.18}, "O13": {"Vzz_1e21_V_per_m2": 3.85, "asymmetry": 0.95, "isotope": "17O", "quadrupole_coupling_size_MHz": 2.38, "highest_NQR_line_MHz": 0.636}, "O14": {"Vzz_1e21_V_per_m2": -4.01, "asymmetry": 0.49, "isotope": "17O", "quadrupole_coupling_size_MHz": 2.48, "highest_NQR_line_MHz": 0.714}, "O15": {"Vzz_1e21_V_per_m2": 4.78, "asymmetry": 0.91, "isotope": "17O", "quadrupole_coupling_size_MHz": 2.96, "highest_NQR_line_MHz": 0.794}, "O16": {"Vzz_1e21_V_per_m2": -7.0, "asymmetry": 0.17, "isotope": "17O", "quadrupole_coupling_size_MHz": 4.33, "highest_NQR_line_MHz": 1.29}, "O17": {"Vzz_1e21_V_per_m2": -5.67, "asymmetry": 0.3, "isotope": "17O", "quadrupole_coupling_size_MHz": 3.51, "highest_NQR_line_MHz": 1.03}, "O18": {"Vzz_1e21_V_per_m2": -2.1, "asymmetry": 0.74, "isotope": "17O", "quadrupole_coupling_size_MHz": 1.3, "highest_NQR_line_MHz": 0.359}, "O19": {"Vzz_1e21_V_per_m2": -3.71, "asymmetry": 0.63, "isotope": "17O", "quadrupole_coupling_size_MHz": 2.3, "highest_NQR_line_MHz": 0.647}, "O20": {"Vzz_1e21_V_per_m2": 5.62, "asymmetry": 0.75, "isotope": "17O", "quadrupole_coupling_size_MHz": 3.48, "highest_NQR_line_MHz": 0.959}, "O21": {"Vzz_1e21_V_per_m2": 5.64, "asymmetry": 0.82, "isotope": "17O", "quadrupole_coupling_size_MHz": 3.49, "highest_NQR_line_MHz": 0.952}, "O22": {"Vzz_1e21_V_per_m2": -5.89, "asymmetry": 0.31, "isotope": "17O", "quadrupole_coupling_size_MHz": 3.64, "highest_NQR_line_MHz": 1.07}, "O23": {"Vzz_1e21_V_per_m2": -5.3, "asymmetry": 0.73, "isotope": "17O", "quadrupole_coupling_size_MHz": 3.28, "highest_NQR_line_MHz": 0.906}, "O24": {"Vzz_1e21_V_per_m2": 1.59, "asymmetry": 0.84, "isotope": "17O", "quadrupole_coupling_size_MHz": 0.987, "highest_NQR_line_MHz": 0.268}, "O25": {"Vzz_1e21_V_per_m2": 4.62, "asymmetry": 0.86, "isotope": "17O", "quadrupole_coupling_size_MHz": 2.86, "highest_NQR_line_MHz": 0.775}, "O26": {"Vzz_1e21_V_per_m2": 2.23, "asymmetry": 0.59, "isotope": "17O", "quadrupole_coupling_size_MHz": 1.38, "highest_NQR_line_MHz": 0.39}, "O27": {"Vzz_1e21_V_per_m2": 6.65, "asymmetry": 0.52, "isotope": "17O", "quadrupole_coupling_size_MHz": 4.12, "highest_NQR_line_MHz": 1.18}, "O28": {"Vzz_1e21_V_per_m2": -4.37, "asymmetry": 0.43, "isotope": "17O", "quadrupole_coupling_size_MHz": 2.7, "highest_NQR_line_MHz": 0.785}, "O29": {"Vzz_1e21_V_per_m2": -2.17, "asymmetry": 0.8, "isotope": "17O", "quadrupole_coupling_size_MHz": 1.34, "highest_NQR_line_MHz": 0.368}, "O30": {"Vzz_1e21_V_per_m2": -6.59, "asymmetry": 0.76, "isotope": "17O", "quadrupole_coupling_size_MHz": 4.08, "highest_NQR_line_MHz": 1.12}, "O31": {"Vzz_1e21_V_per_m2": -5.21, "asymmetry": 0.39, "isotope": "17O", "quadrupole_coupling_size_MHz": 3.22, "highest_NQR_line_MHz": 0.941}, "O32": {"Vzz_1e21_V_per_m2": -1.78, "asymmetry": 0.85, "isotope": "17O", "quadrupole_coupling_size_MHz": 1.1, "highest_NQR_line_MHz": 0.299}, "O33": {"Vzz_1e21_V_per_m2": -8.31, "asymmetry": 1.0, "isotope": "17O", "quadrupole_coupling_size_MHz": 5.14, "highest_NQR_line_MHz": 1.36}}}, "structure": {"cell": {"a": 10.25, "b": 10.488, "c": 10.28, "alpha": 108.45, "beta": 101.93, "gamma": 116.67}, "sites": [["Bi", "1a", 0, 0, 0], ["Bi", "1a", 0.0059, 0.3335, 0.9227], ["Bi", "1a", 0.0441, 0.7053, 0.8195], ["Bi", "1a", 0.1975, 0.3825, 0.6352], ["Bi", "1a", 0.2424, 0.7529, 0.5219], ["Bi", "1a", 0.312, 0.1063, 0.4223], ["Bi", "1a", 0.3277, 0.447, 0.328], ["Bi", "1a", 0.4271, 0.1508, 0.1236], ["Bi", "1a", 0.4942, 0.5274, 0.0449], ["Bi", "1a", 0.5431, 0.8505, 0.9191], ["Bi", "1a", 0.586, 0.1985, 0.8096], ["Bi", "1a", 0.6149, 0.5613, 0.705], ["Bi", "1a", 0.6901, 0.9189, 0.6334], ["Bi", "1a", 0.7297, 0.2649, 0.5251], ["Bi", "1a", 0.7598, 0.5897, 0.4041], ["Bi", "1a", 0.8267, 0.9567, 0.2839], ["Bi", "1a", 0.9022, 0.6382, 0.1134], ["W", "1a", 0.1243, 0.0668, 0.7073], ["W", "1a", 0.4237, 0.818, 0.2377], ["W", "1a", 0.9085, 0.296, 0.2127], ["O", "1a", -0.0429, 0.8524, 0.6022], ["O", "1a", 0.0677, 0.2859, 0.1164], ["O", "1a", 0.0315, 0.5172, 0.3039], ["O", "1a", 0.2378, 0.3052, 0.8091], ["O", "1a", 0.2343, 0.1188, 0.1895], ["O", "1a", 0.205, 0.0809, 0.8945], ["O", "1a", 0.2762, 0.0528, 0.6518], ["O", "1a", 0.3259, 0.8547, 0.3835], ["O", "1a", 0.3147, 0.8466, 0.1041], ["O", "1a", 0.3695, 0.6131, 0.2226], ["O", "1a", 0.3537, 0.3505, 0.5362], ["O", "1a", 0.3326, 0.6118, 0.5219], ["O", "1a", 0.4519, 0.5916, 0.8204], ["O", "1a", 0.5041, 0.9413, 0.7054], ["O", "1a", 0.5126, 0.3971, 0.1967], ["O", "1a", 0.5094, 0.1963, 0.3561], ["O", "1a", 0.5513, 0.2447, 0.6172], ["O", "1a", 0.5574, 0.7906, 0.1154], ["O", "1a", 0.6303, 0.9852, 0.3914], ["O", "1a", 0.6017, 0.6072, 0.5005], ["O", "1a", 0.663, 0.4947, 0.9574], ["O", "1a", 0.6904, 0.8259, 0.7992], ["O", "1a", 0.7321, 0.711, 0.2704], ["O", "1a", 0.7354, 0.2729, 0.2468], ["O", "1a", 0.788, 0.0449, 0.094], ["O", "1a", 0.7666, 0.1956, 0.7259], ["O", "1a", 0.8178, 0.5297, 0.6212], ["O", "1a", 0.8245, 0.2929, 0.0134], ["O", "1a", 1.0502, 1.1084, 0.54], ["O", "1a", 0.9179, 0.8524, 0.1248], ["O", "1a", 0.9476, 0.0887, 0.7885], ["O", "1a", 1.0163, 0.2751, 0.3618], ["O", "1a", 0.9589, 0.5639, 0.9295]], "relaxed_in": "r²SCAN+U (U = 3 eV on W)", "starting_structure": "a calculated one from the Materials Project"}, "ground_state": {"method": "r²SCAN+U", "program": "dft", "energy_above_hull_meV_per_atom": 53, "magnetic_order": "ferromagnetic", "kind_of_order_is_decided_in_this_method": false}, "notes_on_the_results": {"notes": ["By Löwdin's projections, Bi3's p orbital along the axis of Vzz holds 1.42 electrons, and the two across it 0.55 each on average; Bi5's p orbital along the axis of Vzz holds 0.71 electrons, and the two across it 0.53 each on average; Bi8's p orbital along the axis of Vzz holds 0.73 electrons, and the two across it 0.52 each on average. These counts move charge from anions to cations, so they compare only between sites with like neighbours, and to about 0.03 electron. In our tests such counts followed large changes of a gradient, but not always those of about 10%.", "Where the asymmetry is near 1, Vzz's sign and axis say little.", "The remaining notes are on the crystal's structure and ground state.", "The crystal's relaxation moved far from the starting structure.", "The magnetic order is undecided, since the lowest states are too close to rank with confidence. The spins lie 10.2 Å or more apart and hardly couple, so they would be paramagnetic at all but the lowest temperatures.", "The electrons with a U may settle in several states, and this is the lowest that a search found in this cell.", "The ground state's band edges weren't searched for again with spin–orbit coupling, so its gap with that may be too wide."]}, "run_times": {"this_property": ["r²SCAN+U single point with electric field gradients (53 atoms, 4×4×4 k-mesh, spin-polarised, 800 eV cutoff): 20 min on 32 vCPUs (AMD EPYC).", "r²SCAN+U single point (53 atoms, 4×4×4 k-mesh, spin-polarised): 11 min on 16 vCPUs (AMD EPYC).", "Together these used 14 vCPU-hours."]}}